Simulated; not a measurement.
{"formula": "Zr4CuAg", "space_group": "P4/mmm", "property": "orbital make-up of the electronic states", "method": {"name": "r²SCAN, with Löwdin's projections of the states", "program": "our DFT code", "known_error": "In our tests on 61 crystals, our DFT code and VASP agreed within 0.05 eV on a centre and 1 point on a share nine times in ten, but another choice of orbitals often changes a share by 10 to 60% of itself, and typically moves a centre by 0.1 eV, or by 0.3 for an early metal's d and 0.7 for a metal's p."}, "notes": ["Our DFT code projects the states on free atoms' orbitals, made orthogonal by Löwdin's method, and our own script averages over energy, so counts and shares are approximate.", "A shell's centre is the mean energy of the middle 80% of its filled states, over all its element's atoms, and its marks are the means around their 10% and 90% points. Its count includes its share of the bonds, so a formally empty shell has one too.", "Energies are from the Fermi level, and states are counted down to −12 eV, or −17 for Zr 4d. A shell may have gaps between its marks, so its centre is a mean and needn't be a level. Weight in a distant band can pull a mark far out, and the centre too.", "Densities of states are of both spins, and are converged to about 5%, except beside narrow peaks and in dips. Those at the Fermi level are averaged over about 0.1 eV, so beside a steep edge they take in its tail.", "The rest of the states lies in shells that aren't named, such as most elements' outer s, or in no orbital, as between the atoms. Most metals' empty p shells aren't projected on, so their neighbours' counts and shares take in part of that weight."], "values": {"filled_shells": {"Zr 4d": {"electrons_per_atom": 3.1, "centre_eV": -1.64, "lower_mark_eV": -4.0, "upper_mark_eV": -0.5}, "Cu 3d": {"electrons_per_atom": 9.7, "centre_eV": -3.47, "lower_mark_eV": -3.9, "upper_mark_eV": -2.5}, "Ag 4d": {"electrons_per_atom": 9.7, "centre_eV": -5.45, "lower_mark_eV": -5.9, "upper_mark_eV": -4.6}}, "states_at_the_fermi_level_per_eV_per_atom": 0.55, "mean_states_per_eV_per_atom_in_ranges_from_the_fermi_level": {"−1.5 to 0 eV": 0.98, "−0.3 to 0 eV": 0.43, "0 to 0.3 eV": 0.79, "0 to 1.5 eV": 1.02}, "shares_at_the_fermi_level_percent": {"Zr 4d": 70, "Cu 3d": 3, "Ag 4d": 1, "the rest": 26}, "states_at_the_fermi_level_per_eV_per_atom_of_its_element": {"Zr 4d": 0.58, "Cu 3d": 0.1, "Ag 4d": 0.031}}, "structure": {"cell": {"a": 3.241, "c": 11.592}, "sites": [["Zr", "2g", 0, 0, 0.3301], ["Zr", "2h", 0.5, 0.5, 0.1464], ["Cu", "1a", 0, 0, 0], ["Ag", "1d", 0.5, 0.5, 0.5]], "relaxed_in": "r²SCAN", "starting_structure": "a calculated one from the Open Quantum Materials Database"}, "ground_state": {"method": "r²SCAN", "program": "our DFT code", "energy_above_hull_meV_per_atom": 0, "magnetic_order": "none"}, "notes_on_the_results": {"notes": ["Within 1.5 eV of the Fermi level the density of states, per eV and atom and averaged over about 0.1 eV, is highest (1.54) at the upper end of that range. Within 1.5 eV of the Fermi level it is lowest (0.38) at −0.30 eV."]}, "run_times": {"this_property": ["Our DFT code, r²SCAN single point with density of states (6 atoms, 363 k-points, 2,400-point k-mesh for the density of states): 36 s on 4 vCPUs (AMD EPYC)."]}}